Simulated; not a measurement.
{"reaction": "ZrCl3(NEt2) → ZrCl3 + NEt2", "what": "Loss of NEt2 from trichloro(diethylamido)zirconium as a radical, in the gas", "ligands": {"NEt2": "diethylamido"}, "about": "Each species is calculated as one uncharged molecule in vacuum, in its lowest form found, whatever its form in a real solid, liquid or vapour. Molecules are chosen to fill series, and some have never been made.", "series": ["Loss of NEt2 from MCl3(NEt2) as a radical, in the gas", "Loss of X from ZrCl3X as a radical, in the gas", "Loss of NEt2 from Zr(NEt2)Z3 as a radical, in the gas"], "method": {"program": "The DFT code, in Gaussian basis sets, with all electrons and scalar relativity (X2C).", "structures": "Shapes, conformers and spins were searched with the learned potential OrbMol-v2. The lowest few of each spin were then relaxed in PBE0-D3(BJ), which also gave the harmonic vibrations. That used x2c-TZVPPall on C and H, and the energies' basis on other atoms.", "energies": "Single points on those structures, each with a search for lower electronic states, in x2c-TZVPPall (quadruple zeta from K on) with added diffuse functions, and with no counterpoise correction. Open shells are unrestricted, and so is a singlet where that lowers it. Each species has the spin that is lowest in ωB97M-V, which is the main method. ωB97M(2) is a double hybrid. Its second-order term can fail badly for a partly filled d shell, above all in the first row.", "CCSD(T)": "On restricted Hartree–Fock orbitals, in x2c-TZVPPall, plus MP2's change on going to x2c-QZVPPall with added diffuse functions. Hf to Hg instead have cc-pwCVTZ-PP and cc-pwCVQZ-PP, with core potentials. The valence is correlated, with any shells just under it, and the rest is frozen. It isn't extrapolated to a complete basis.", "thermal_terms": "An ideal gas at 1 bar, of rigid rotors with PBE0-D3(BJ)'s unscaled harmonic vibrations. The entropy of modes under about 100 cm⁻¹ is damped by Grimme's formula. Only one conformer counts, so entropies and free energies of floppy molecules are rough. All the methods share these terms, and the spin–orbit shift.", "charges_and_bond_orders": "Intrinsic charges and spin populations come from the DFT code's own form of intrinsic atomic orbitals, and bond orders are Wiberg–Mayer indices in similar orbitals.", "spin_orbit_coupling": "Its shift is that of self-consistent two-component PBE0, in a triple-zeta basis with spin–orbit core potentials on heavy atoms. A light degenerate radical has its first-order lowering instead, and a free F, Cl or Br atom has its hydride's shift plus that lowering (an atom's from the DFT code's built-in PBE atom)."}, "check_against_measurements": "This reaction counts as unchecked, as the check had too few cases like it. On 30 measured transition metals' bond enthalpies (nearly all to F, Cl or methyl, and none of them to Zr or Hf), ωB97M-V is off by a mean of 18 kJ/mol (4.8%), and passes the marks that were set beforehand.", "check_of_the_search": "Of 139 random reactions that were searched again, with 2.5 times the effort and other random starts, 0 of 263 species and 2 of 32 saddles came out over 4 kJ/mol lower. The largest fall in a barrier was 41 kJ/mol (13%). The reaction enthalpies moved by a mean of 0.1 kJ/mol (0.04%). That leaves out 1 whose repeat hadn't ended.", "products_less_reactants": {"enthalpy_at_298_K_kJ_per_mol": {"ωB97M-V": 371.6, "PBE0-D3(BJ)": 365.8, "r²SCAN-D4": 357.9, "ωB97M(2)": 382.5, "CCSD(T)": 385.3}, "agreement": "The 5 values agree on its sign. They span 27 kJ/mol, or 7% of ωB97M-V's.", "its_parts_kJ_per_mol": {"ωB97M-V electronic energy": 383.7, "spin–orbit shift": -0.1, "PBE0-D3(BJ) zero-point energy": -12.7, "heating to 298 K": 0.8}, "PBE0-D3(BJ)_entropy_at_298_K_J_per_mol_K": 180, "ωB97M-V_Gibbs_energy_at_1_bar_kJ_per_mol": {"298 K": 318, "500 K": 280, "700 K": 243}, "D3(BJ)_dispersion's_part_of_PBE0's_value_kJ_per_mol": 23.6}, "the_broken_bond_in_PBE0-D3(BJ)": {"ligand": "NEt2", "distances_Å": {"Zr–N": 1.967}, "bond_order": 1.15, "relaxed_force_constant_N_per_m": 366, "ligand's_intrinsic_charge_e": -0.13, "ligand's_Bader_charge_e": -0.42, "electronic_energy_to_part_the_unrelaxed_fragments_kJ_per_mol": 416, "their_relaxation_afterwards_kJ_per_mol": {"the rest": -19, "the ligand": -19}}, "ceilings_on_the_rate": {"method": "A rough ceiling, as no path was searched: the equilibrium constant, times the rate at which the two products would rejoin if every collision of hard spheres 5 Å across did so, and at most kT/h. A barrier to rejoining, a change of spin or the need to line up makes the real rate lower, perhaps by powers of ten. It's the forward rate alone, in the high-pressure limit, so a small molecule at a reactor's pressure can be far slower, and a surface far faster. The rates aren't checked against measurements, and an error of 10 kJ/mol changes one 8-fold at 300 °C. The methods share their entropies, whose error can be tenfold too, and isn't in the spread.", "200 °C": {"log10_of_the_rate_per_s": {"ωB97M-V": -21.8, "PBE0-D3(BJ)": -21.1, "r²SCAN-D4": -20.3, "ωB97M(2)": -23.0, "CCSD(T)": -23.3}, "spread_across_methods_in_powers_of_ten": 3.0, "in_ωB97M-V": {"set_by": "the products' parting", "ΔH_kJ_per_mol": 370, "log10_of_the_prefactor_of_exp(−ΔH/RT)_per_s": 19.1}}, "300 °C": {"log10_of_the_rate_per_s": {"ωB97M-V": -14.6, "PBE0-D3(BJ)": -14.1, "r²SCAN-D4": -13.4, "ωB97M(2)": -15.6, "CCSD(T)": -15.9}, "spread_across_methods_in_powers_of_ten": 2.5, "in_ωB97M-V": {"set_by": "the products' parting", "ΔH_kJ_per_mol": 369, "log10_of_the_prefactor_of_exp(−ΔH/RT)_per_s": 19.0}}, "400 °C": {"log10_of_the_rate_per_s": {"ωB97M-V": -9.6, "PBE0-D3(BJ)": -9.2, "r²SCAN-D4": -8.5, "ωB97M(2)": -10.5, "CCSD(T)": -10.7}, "spread_across_methods_in_powers_of_ten": 2.1, "in_ωB97M-V": {"set_by": "the products' parting", "ΔH_kJ_per_mol": 367, "log10_of_the_prefactor_of_exp(−ΔH/RT)_per_s": 18.9}}}, "species": [{"species": "ZrCl3(NEt2)", "name": "trichloro(diethylamido)zirconium", "formula": "C4H10Cl3NZr", "spin": "singlet", "starts_relaxed": {"by the learned potential": 32, "by DFT, until clearly higher": 3}, "in_PBE0-D3(BJ)": {"bonds_to_the_centre": [{"ligand": "Cl", "count": 2, "distances_Å": {"Zr–Cl": 2.357}, "bond_order": 0.94, "relaxed_force_constant_N_per_m": 217, "ligand's_intrinsic_charge_e": -0.4}, {"ligand": "Cl", "count": 1, "distances_Å": {"Zr–Cl": 2.343}, "bond_order": 1.01, "relaxed_force_constant_N_per_m": 227, "ligand's_intrinsic_charge_e": -0.36}, {"ligand": "NEt2", "count": 1, "distances_Å": {"Zr–N": 1.967}, "bond_order": 1.15, "relaxed_force_constant_N_per_m": 366, "ligand's_intrinsic_charge_e": -0.13}], "angles_degrees": {"Cl–Zr–Cl": [111, 112, 113], "Cl–Zr–N": [107]}, "centre's_charge_e": {"intrinsic": 1.29, "Bader": 2.36}, "dipole_moment_D": 4.12, "highest_filled_level_eV": -7.38, "orbital_gap_eV": 5.49, "zero_point_energy_kJ_per_mol": 373.8, "entropy_at_298_K_J_per_mol_K": 499, "strongest_harmonic_infrared_bands_[cm⁻¹,km/mol]": [[365, 52], [400, 100], [409, 113], [1225, 62], [3136, 74]], "atoms_Å": "Zr 0.000 0.000 0.000; Cl -2.082 -0.186 -1.089; Cl 1.690 0.575 -1.541; Cl -0.088 1.463 1.828; C -0.362 -3.348 2.459; C 0.670 -2.314 2.043; N 0.448 -1.777 0.714; C 0.540 -2.698 -0.411; C 1.920 -3.296 -0.613; H -1.369 -2.932 2.406; H -0.326 -4.237 1.827; H -0.176 -3.667 3.486; H 1.676 -2.745 2.103; H 0.652 -1.477 2.743; H 0.262 -2.151 -1.329; H -0.221 -3.481 -0.322; H 2.209 -3.922 0.233; H 2.665 -2.509 -0.732; H 1.932 -3.921 -1.507"}}, {"species": "ZrCl3", "name": "zirconium trichloride", "formula": "Cl3Zr", "spin": "doublet", "⟨S²⟩_in_ωB97M-V": 0.751, "starts_relaxed": {"by the learned potential": 16, "by DFT, until clearly higher": 5}, "in_PBE0-D3(BJ)": {"bonds_to_the_centre": [{"ligand": "Cl", "count": 3, "distances_Å": {"Zr–Cl": 2.327}, "bond_order": 1.03, "relaxed_force_constant_N_per_m": 235, "ligand's_intrinsic_charge_e": -0.36}], "angles_degrees": {"Cl–Zr–Cl": [120]}, "centre's_charge_e": {"intrinsic": 1.07, "Bader": 1.92}, "centre's_intrinsic_spin_population": 1.05, "dipole_moment_D": 0.0, "highest_filled_level_eV": -6.25, "orbital_gap_eV": 3.61, "zero_point_energy_kJ_per_mol": 8.6, "entropy_at_298_K_J_per_mol_K": 342, "strongest_harmonic_infrared_bands_[cm⁻¹,km/mol]": [[423, 245]], "atoms_Å": "Zr 0.000 0.000 0.000; Cl 0.529 -2.262 0.126; Cl -2.108 0.664 -0.728; Cl 1.581 1.598 0.600"}}, {"species": "NEt2", "name": "diethylaminyl radical", "formula": "C4H10N", "smiles": "CC[N]CC", "spin": "doublet", "⟨S²⟩_in_ωB97M-V": 0.754}], "run_times": ["search over shapes, conformers and spins, with the learned potential OrbMol-v2, 3 runs (4 to 19 atoms): 11 to 160 s each on 4 vCPUs (AMD EPYC).", "PBE0-D3(BJ) relaxations and vibrations, in the DFT code (19 atoms): 603 s on 8 vCPUs (AMD EPYC).", "single points in four functionals, with PBE0's charges and bond orders, in the DFT code (19 atoms): 215 s on 8 vCPUs (AMD EPYC).", "PBE0-D3(BJ) relaxations and vibrations, in the DFT code, 2 runs (4 to 15 atoms): 48 to 356 s each on 4 vCPUs (AMD EPYC).", "single points in four functionals, with PBE0's charges and bond orders, in the DFT code, 2 runs (4 to 15 atoms): 59 to 64 s each on 4 vCPUs (AMD EPYC).", "PBE0 single points without and with spin–orbit coupling, in the DFT code (19 atoms): 26 s on 8 vCPUs (AMD EPYC).", "CCSD(T) in a triple-zeta basis, and MP2 in a quadruple-zeta one, in the DFT code (19 atoms): 749 s on 32 vCPUs (AMD EPYC).", "PBE0 single points without and with spin–orbit coupling, in the DFT code, 2 runs (4 to 15 atoms): 27 to 57 s each on 4 vCPUs (AMD EPYC).", "CCSD(T) in a triple-zeta basis, and MP2 in a quadruple-zeta one, in the DFT code (4 atoms): 82 s on 8 vCPUs (AMD EPYC).", "CCSD(T) in a triple-zeta basis, and MP2 in a quadruple-zeta one, in the DFT code (15 atoms): 129 s on 16 vCPUs (AMD EPYC).", "PBE0-D3(BJ) single points of the two unrelaxed fragments, in the DFT code (4 atoms): 15 s on 8 vCPUs (AMD EPYC)."]}